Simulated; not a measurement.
{"formula": "GdPd2Ga", "space_group": "Pnma", "property": "Mössbauer parameters", "of": {"nucleus": "155Gd"}, "method": {"name": "r²SCAN", "program": "dft", "known_error": "In our tests its isomer shifts missed 17 measured ones by 0.02 mm/s on average, of a range of 0.7."}, "notes": ["The parameters are for atoms at rest. Velocities are for the γ ray of 86.5 keV. The coupling is eQVzz, for the ground level's tabulated quadrupole moment Q of +1270 mb (Stone, IAEA, INDC(NDS)-0833, 2021).", "The isomer shift is against a source in SmPd₃, from the density at the nucleus by a straight line that is fitted to the measured shifts of 17 sites. Thirteen of those sites are in closely related silicides, and none is in an oxide. In our tests on three metals, Vzz was 0.4 to 1.6 times the measured one.", "Spin–orbit coupling is left out, which can move the gradients at and beside Gd. In our tests it moved some heavy elements' by next to nothing, and Bi's in Bi₂Se₃ by over half.", "The gradients are those of the magnetic state, whose order, uneven filling of the orbitals or slight distortion can give a site a gradient or an asymmetry that the structure's symmetry forbids.", "The remaining notes are on the crystal's structure and ground state.", "r²SCAN can choose the wrong magnetic order in a metal."], "caution": "The crystal's structure or ground state is in some doubt; see the notes after the results.", "values": {"sites": {"Gd": {"isomer_shift_mm_per_s": 0.3, "quadrupole_coupling_mm_per_s": 3.37, "Vzz_1e21_V_per_m2": 7.65, "asymmetry": 0.55, "Vzz_axis": "along b"}}}, "structure": {"cell": {"a": 7.423, "b": 7.087, "c": 5.62}, "sites": [["Gd", "4c", 0.0309, 0.25, 0.1451], ["Pd", "8d", 0.1801, 0.0521, 0.5903], ["Ga", "4c", 0.3824, 0.25, 0.8555]], "relaxed_in": "r²SCAN", "starting_structure": "a calculated one from the Materials Project"}, "ground_state": {"method": "r²SCAN", "program": "dft", "energy_above_hull_meV_per_atom": 0, "magnetic_order": "ferromagnetic", "kind_of_order_is_decided_in_this_method": false}, "notes_on_the_results": {"notes": ["No hyperfine field is given, since in our tests at Eu and Gd its contact part was 3 to 8 times the whole measured field.", "The remaining notes are on the crystal's structure and ground state.", "The magnetic order is undecided, since the lowest states are too close to rank with confidence."]}, "run_times": {"this_property": ["r²SCAN single point with electric field gradients, 2 runs (16 atoms, spin-polarised): 99 s (300 k-points) and 3.6 min (672 k-points) on 16 vCPUs (AMD EPYC)."]}}